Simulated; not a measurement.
{"title": "Selective deposition: a molecule's loss from a full layer of SiMe₃(NMe₂) [(dimethylamino)trimethylsilane] on bare cubic TaN(100), distorted, by H₂O [water]", "notation": "A star marks what is bound to the surface. Where an atom or a bond is called the face's, it may be the layer's.", "scope": "Only a few sorts of loss were searched, and “the by-product” is whatever leaves the layer. The co-reactant has to react within the layer. Any that splits elsewhere on the metal and diffuses in is left out. No other isomer of what leaves was searched.", "series": [{"series": "Selective deposition: a molecule's loss from a layer of SiMe₃(NMe₂) [(dimethylamino)trimethylsilane] on each surface, by H₂O [water]", "what_changes": "the surface"}, {"series": "Selective deposition: a molecule's loss from a layer of each inhibitor on bare cubic TaN(100), distorted, by H₂O [water]", "what_changes": "the inhibitor"}, {"series": "Selective deposition: a molecule's loss from a layer of SiMe₃(NMe₂) [(dimethylamino)trimethylsilane] on bare cubic TaN(100), distorted, by each co-reactant", "what_changes": "the co-reactant"}], "method": {"slab": "The slab was cut from the bulk crystal, with 3 atomic layers. The lowest is held at the bulk's places. The best arrangements from annealing with the learned potential PET-MAD-S were at most 0.01 eV lower in DFT. It carries a layer of SiC₅H₁₄N from SiMe₃(NMe₂), held by C–Ta and N–Ta bonds (SiMe₃(NMe₂) → SiC₅H₁₄N* + ½ H₂), with 3 in the cell, or 1.9 per nm². Learned potentials proposed that packing, and it's full by our own criterion. For each sort of loss up to three molecules were tried, from the half that the potential finds better held (or the nearest pairs, for a disulfide), and the easiest is given. A weaker one may go sooner, and the last ones later. For this record DFT relaxed all but the 32 held atoms of the slab's 159 (Ta₄₈Si₃C₁₅H₄₂N₅₁), in a periodic cell of 12.41 by 12.41 Å at 90° (1.54 nm²) that is 25 Å high.", "dft": "Plane-wave PAW DFT, with a cutoff of 540 eV (around which the plane waves fade out), a 3×3 mesh of k-points centred on Γ, Gaussian smearing of 0.2 eV and a dipole correction. Each gas is one molecule in a box, at the same cutoff. Structures were converged on r²SCAN+rVV10's own forces, to 0.03 eV/Å unless a doubt says otherwise, by our optimiser, in which a learned potential only chooses the next point. Each energy is then a single point with a search for lower electronic states, magnetic ones included. The values in optB88-vdW, rev-vdW-DF2 and RPBE are such single points on r²SCAN+rVV10's structures, and not those methods' own minima or saddles. RPBE has no dispersion term, so can put a state that dispersion binds, as it does a large adsorbed molecule, far too high.", "search_for_poses": "The bound state is the lowest unreacted one that the searches for reactions met, so only places near the reacting sites were tried.", "search_for_reactions": "The sorts of reaction were chosen by rule, from the molecule's groups and the face's sites. Each was searched with the potential PET-MAD (PET-MAD-S 1.6, learned from r²SCAN without spin), with D3(BJ) added, from many docked starts at a few sites of each kind, by climbing from half-made bonds and by driving them. It would flatten this face, so its forces on the face's atoms were shifted to vanish at DFT's structure. DFT followed the likeliest paths of the likeliest sorts, going by their tops and by how firmly their products are held. A product is its own path's, and a lower one may lie at another site. A saddle has a negative curvature in DFT, and was followed down on both sides. No barrier was searched for between the gas, the bound state and a path's own start. A lower path, or another reaction altogether, may exist.", "warnings": "The optimiser's points go through the program's interface for dynamics, which can warn of a trajectory's energy whenever the search jumps to an unrelated structure. A real change of electronic state at a given structure shows against its single point, and is then listed as a doubt.", "states": "All of these are r²SCAN+rVV10's, unless a key names another method. An atom's number is its place in the cell, and a bonded neighbour is any atom within about 1.3 times the sum of the covalent radii, which at a saddle can be a mere contact. Energies count from the surface before the step, with any arriving gas far away. An imaginary wavenumber is from DFT's curvature along a direction that the optimiser's model gave, so its size is a lower limit. Atoms' moments are Hirshfeld's. Where a molecule has no bound empty level, its LUMO is a state of its box. A d band's centre is taken from 10 eV below the Fermi level to 5 eV above. The dipole is the whole cell's, and is positive where its positive end is on top. Lists of vibrations hold the other atoms still, and so can give a smaller imaginary one. Positions are those of the molecule and the atoms that hold it, with the vacuum along +z."}, "known_errors": ["This method's transition states missed our check against measurements: r²SCAN+rVV10 put 18 of 19, mostly of small molecules on silicon and metals, lower against the gas than experiments do, and was off by 0.38 eV on average (76% of their mean size, or 3.7 decades in a rate at 250 °C), and rev-vdW-DF2 by 0.30 eV (59%). A second check judged r²SCAN+rVV10's mean errors by pass marks that we fixed beforehand. Its measurements are mostly of small molecules, and its desorptions mostly of weakly bound ones, near 200 K. The 55 free-energy barriers to desorption from metals were 22% off, mostly too high, which passes, but is no better than guessing one value for all (rev-vdW-DF2 was 30% off, mostly too low, and misses). Without Au and Ag r²SCAN+rVV10's error is 32%, which would miss. The 31 on bare oxides and graphite were 18% off, which passes (rev-vdW-DF2 was 29% off, and misses). The 20 prefactors of desorption were 1.5 decades off, mostly too high, which only just passes, but is no better than guessing one value for all. The 16 free-energy barriers to a first reaction on metals were 26% off, mostly too low, which misses (rev-vdW-DF2 was 26% off, mostly too low, and misses). The 14 free-energy barriers to a layer's decomposition on metals were 51% off, mostly too high, which misses, and is no better than guessing one value for all (rev-vdW-DF2 was 50% off, and misses). The worst was four times too high, in a perfect layer that left its fragments no free site, and 3 more layers gave no value. The 10 chances that a precursor reacts at a collision were 4.2 decades off, too high in 8, which misses, and is no better than guessing one value for all (rev-vdW-DF2 was 4.0 decades off, too high in 8, and misses). About half of those references are our estimates from the dose that saturates a face, whereas the calculation is for its best site. The 12 chances that H₂ or CH₄ reacts at a collision with a metal were 1.6 decades off, too high in 12, which passes (rev-vdW-DF2 was 1.0 decades off, too high in 10, and passes). The 43 full layers' densities were 27% off, which misses. On metals the outcome was right for 42 of 43 molecules that react on heating, and 18 of 27 that leave whole, which misses. Another 5 of its slowest cases hadn't ended. No rate was checked for a precursor of Mo, Ru or Hf, on a native oxide, or for any precursor on a layer.", "Outside the rates, energies are electronic ones, extrapolated to no smearing, with no zero-point, thermal or entropy terms and no spin–orbit coupling. They hold for this slab and coverage, and the slab's size wasn't varied for this case.", "The layer is one small, perfect patch, and its neighbours' rearranging adds noise to every energy. A molecule beside a gap, a step or an earlier loss may go much sooner. One that has made further bonds to the face or to its neighbours, which this layer leaves out, may go much later.", "These are calculated steps on ideal slabs, and no forecast of whether or where a film grows, even where the methods agree. A rule that we built on such steps called 22 of 50 published cases of selective deposition rightly (44%), where always saying “no selectivity” gets 25.", "The TaN(100) slab isn't in its lowest form. The values here count from the slab as it was prepared, unless they say otherwise. We didn't test whether a state has taken a lower form.", "Our TaN(100) has only three planes, which may be too few. "], "doubts": ["Real cubic TaN has vacancies. This perfect, thin slab distorts, which lifts one top N in four and lowers the energy by about 0.17 eV for each top Ta. That pattern is this cell's, not a measured one, and an adsorbate can change it.", "Some of these results are doubtful; see the notes after them."], "binding": {"value": {"quantity": "adsorption energy, which is negative where it binds. With its sign turned it's the barrier to desorption, if none lies in the way of adsorption", "eV": {"r²SCAN+rVV10": -1.0, "optB88-vdW": -0.88, "rev-vdW-DF2": -0.83, "RPBE": -0.32}, "agreement": "The slab's 3 methods with dispersion agree on the sign, and span 0.17 eV, or 17% of r²SCAN+rVV10's value. RPBE, without dispersion, has the same sign as r²SCAN+rVV10."}, "held_by": "1 bond between its O and the face's Ta and 1 hydrogen bond between its H and the face's N", "shortest_distances_Å": {"its O to the face's Ta": 2.29, "its H to the face's N": 2.05}, "states": {"the surface alone": {"bonded_neighbours_Å": {"Ta65": "N49 2.12, N81 2.17, N84 2.22, N93 2.22, N96 2.29"}, "bader_charges_e": {"Ta65": 1.79}, "moments_muB": {"cell": 1.32, "Ta65": 0.04}, "work_function_eV": 2.44, "d_band_centres_from_the_fermi_level_eV": {"Ta65": -0.04}, "cell's_moment_by_method_muB": {"r²SCAN+rVV10": 1.3, "rev-vdW-DF2": 0.0, "optB88-vdW": 0.0, "RPBE": 0.7}, "dipole_e_Å": 1.02}, "the free molecule": {"bonded_neighbours_Å": {"O160": "H161 0.96, H162 0.96", "H162": "O160 0.96"}, "bader_charges_e": {"O160": -1.13, "H162": 0.57}, "homo_lumo_gap_eV": {"r²SCAN+rVV10": 7.22}}, "the bound molecule": {"bonded_neighbours_Å": {"Ta65": "N49 2.19, N84 2.23, N93 2.24, N81 2.26, N96 2.28, O160 2.29", "O160": "H161 0.97, H162 0.98, Ta65 2.29", "H162": "O160 0.98"}, "bader_charges_e": {"Ta65": 1.85, "O160": -1.21, "H162": 0.6, "sum over the atoms from the gas": -0.01}, "moments_muB": {"cell": 0.9, "Ta65": 0.0, "O160": 0.0, "H162": 0.0}, "work_function_eV": 2.35, "dipole_e_Å": 1.09}}, "vibrations": {"method": "r²SCAN+rVV10, harmonic, with imaginary wavenumbers written as negative", "moving_atoms": "H2NO", "zero_point_energy_less_the_reactants_eV": 0.09, "wavenumbers_per_cm": [3681, 3385, 1597, 716, 613, 495, 459, 330, 321, 289, 148, 126]}, "positions_Å": "N49 17.01 4.81 8.10; Ta65 17.16 4.69 10.28; N81 18.65 6.21 11.03; N84 18.67 3.08 10.59; N93 15.50 6.19 10.40; N96 15.53 3.11 10.35; O160 16.98 4.72 12.55; H161 16.16 5.20 12.73; H162 17.70 5.39 12.65"}, "notes_on_the_binding": ["In optB88-vdW the atoms' moments differ much from r²SCAN+rVV10's in the surface alone and the bound molecule.", "In rev-vdW-DF2 the atoms' moments differ much from r²SCAN+rVV10's in the surface alone and the bound molecule."], "reactions": [{"sort": "the group's replacement by the co-reactant", "equation": "C₅H₁₄NSi* + H₂O → SiMe₃(NMe₂) + OH*", "reacting_bonds": {"where_the_path's_search_began": "at a Ta atom bonded to five N, for the first molecule that was tried", "bonds_to_form": ["H161–C98"], "bonds_to_break": ["O160–H161"], "pairs_that_the_search_drew_together": ["O160–Ta72"], "bonds_free_to_break_or_stay": ["C98–Ta71", "N110–Ta67"]}, "outcome": "One saddle was found on the path.", "doubts": ["Some of these results are doubtful; see the notes after them."], "values": [{"quantity": "barrier, from the bound molecule to the highest saddle", "eV": {"r²SCAN+rVV10": 0.46, "optB88-vdW": 0.49, "rev-vdW-DF2": 0.43, "RPBE": 0.61}, "agreement": "The slab's 3 methods with dispersion span 0.06 eV, or 13% of r²SCAN+rVV10's value."}, {"quantity": "energy of the highest saddle, from the reactants apart", "eV": {"r²SCAN+rVV10": -0.55, "optB88-vdW": -0.39, "rev-vdW-DF2": -0.4, "RPBE": 0.29}, "agreement": "The slab's 3 methods with dispersion agree on the sign, and span 0.16 eV, or 29% of r²SCAN+rVV10's value. RPBE, without dispersion, has the opposite sign to r²SCAN+rVV10."}, {"quantity": "reaction energy with all the products on the surface, from the reactants apart", "eV": {"r²SCAN+rVV10": -1.22, "optB88-vdW": -1.12, "rev-vdW-DF2": -1.05, "RPBE": -0.44}, "agreement": "The slab's 3 methods with dispersion agree on the sign, and span 0.17 eV, or 14% of r²SCAN+rVV10's value. RPBE, without dispersion, has the same sign as r²SCAN+rVV10."}, {"quantity": "reaction energy with the by-product in the gas, from the reactants apart", "eV": {"r²SCAN+rVV10": -0.05, "optB88-vdW": -0.12, "rev-vdW-DF2": -0.24, "RPBE": -2.15}, "agreement": "The slab's 3 methods with dispersion agree on the sign, and span 0.19 eV, about a value near zero. RPBE, without dispersion, has the same sign as r²SCAN+rVV10."}, {"quantity": "desorption energy of the by-product, which includes the surface's relaxation afterwards, with no barrier searched for", "eV": {"r²SCAN+rVV10": 1.17, "optB88-vdW": 1.0, "rev-vdW-DF2": 0.81, "RPBE": -1.71}, "agreement": "The slab's 3 methods with dispersion agree on the sign, and span 0.36 eV, or 31% of r²SCAN+rVV10's value. RPBE, without dispersion, has the opposite sign to r²SCAN+rVV10."}], "notes": ["In optB88-vdW the atoms' moments differ much from r²SCAN+rVV10's in the surface before the step, the saddle, the path's end, the adsorbed complex and the surface after the step.", "In rev-vdW-DF2 the atoms' moments differ much from r²SCAN+rVV10's in the surface before the step, the saddle, the path's end, the adsorbed complex and the surface after the step.", "In RPBE the atoms' moments differ much from r²SCAN+rVV10's in the path's end and the surface after the step."], "states": [{"state": "the path's start", "is": "a minimum", "energy_eV": -0.73, "lengths_Å": {"H161–C98": 2.07, "O160–H161": 0.98, "O160–Ta72": 2.23, "C98–Ta71": 2.3, "N110–Ta67": 2.45}}, {"state": "the saddle", "is": "a saddle", "energy_eV": -0.55, "lengths_Å": {"H161–C98": 1.44, "O160–H161": 1.19, "O160–Ta72": 2.13, "C98–Ta71": 2.49, "N110–Ta67": 2.48}, "angles_deg": {"O160–H161–C98": 168, "Ta71–C98–H161": 78}, "imaginary_wavenumber_per_cm": 943, "bonded_neighbours_Å": {"Ta67": "N83 2.14, N82 2.17, N94 2.21, N51 2.22, N95 2.32, N110 2.48", "Ta71": "N83 2.20, N87 2.20, N82 2.23, N55 2.23, N86 2.34, C98 2.49", "Ta72": "O160 2.13, N83 2.20, N56 2.21, N87 2.22, N84 2.24, N88 2.30", "C98": "H99 1.09, H100 1.10, Si97 1.84, Ta71 2.49", "N110": "C111 1.48, C109 1.48, Si97 1.82, Ta67 2.48", "O160": "H162 0.96, H161 1.19, Ta72 2.13", "H161": "O160 1.19"}, "bader_charges_e": {"Ta67": 2.01, "Ta71": 1.9, "Ta72": 2.0, "C98": -1.25, "N110": -1.45, "O160": -1.22, "H161": 0.51}, "moments_muB": {"cell": -0.43, "Ta67": -0.01, "Ta71": -0.01, "Ta72": 0.0, "C98": 0.0, "N110": 0.0, "O160": 0.0, "H161": 0.0}, "work_function_eV": 2.34, "dipole_e_Å": 1.1}, {"state": "the path's end", "is": "a minimum", "energy_eV": -1.22, "lengths_Å": {"H161–C98": 1.1, "O160–H161": 2.09, "O160–Ta72": 2.01, "C98–Ta71": 2.85, "N110–Ta67": 2.51}, "bonded_neighbours_Å": {"Ta67": "N83 2.13, N82 2.17, N51 2.21, N94 2.21, N95 2.31, N110 2.51", "Ta71": "N55 2.14, N83 2.20, N87 2.21, N82 2.23, N86 2.31", "Ta72": "O160 2.01, N83 2.20, N87 2.23, N84 2.23, N56 2.26, N88 2.29", "C98": "H99 1.09, H100 1.10, H161 1.10, Si97 1.86", "N110": "C111 1.48, C109 1.48, Si97 1.81, Ta67 2.51", "O160": "H162 0.96, Ta72 2.01", "H161": "C98 1.10"}, "bader_charges_e": {"Ta67": 2.02, "Ta71": 1.82, "Ta72": 2.15, "C98": -0.83, "N110": -1.46, "O160": -1.23, "H161": 0.06}, "moments_muB": {"cell": 0.74, "Ta67": 0.01, "Ta71": 0.02, "Ta72": 0.0, "C98": 0.0, "N110": 0.0, "O160": 0.0, "H161": 0.0}, "work_function_eV": 2.3, "dipole_e_Å": 1.13}, {"state": "the surface after the step", "is": "a minimum", "lengths_Å": {"O160–Ta72": 1.97}, "bonded_neighbours_Å": {"Ta67": "N83 2.10, N51 2.10, N82 2.19, N94 2.22, N95 2.24", "Ta71": "N55 2.11, N83 2.16, N82 2.19, N87 2.22, N86 2.31", "Ta72": "O160 1.97, N83 2.19, N87 2.21, N84 2.23, N56 2.33, N88 2.33", "O160": "H162 0.96, Ta72 1.97"}, "bader_charges_e": {"Ta67": 1.93, "Ta71": 1.84, "Ta72": 2.16, "O160": -1.21}, "moments_muB": {"cell": 0.52, "Ta67": -0.02, "Ta71": -0.05, "Ta72": 0.0, "O160": 0.0}, "work_function_eV": 2.76, "cell's_moment_by_method_muB": {"r²SCAN+rVV10": 0.5, "rev-vdW-DF2": 0.0, "optB88-vdW": 0.0, "RPBE": 0.0}, "dipole_e_Å": 0.77}, {"state": "the leaving gas", "is": "a molecule of SiC₅H₁₅N", "lengths_Å": {"H161–C98": 1.09}, "bonded_neighbours_Å": {"C98": "H161 1.09, H100 1.09, H99 1.09, Si97 1.87", "N110": "C111 1.45, C109 1.45, Si97 1.73", "H161": "C98 1.09"}, "bader_charges_e": {"C98": -0.73, "N110": -1.51, "H161": 0.0}, "homo_lumo_gap_eV": {"r²SCAN+rVV10": 4.76}}], "vibrations_at_its_top": {"method": "r²SCAN+rVV10, harmonic, with imaginary wavenumbers written as negative", "moving_atoms": "C5H17NOSi", "zero_point_energy_less_the_reactants_eV": 0.01, "wavenumbers_per_cm": [3758, 3170, 3117, 3104, 3089, 3083, 3061, 3054, 3053, 3037, 3013, 3010, 2974, 2961, 2942, 2924, 1527, 1524, 1508, 1477, 1466, 1457, 1453, 1446, 1442, 1437, 1416, 1397, 1306, 1270, 1256, 1251, 1232, 1173, 1132, 1109, 1085, 1047, 972, 929, 907, 852, 819, 766, 745, 734, 728, 683, 671, 655, 604, 575, 502, 469, 438, 431, 382, 359, 345, 340, 321, 288, 283, 269, 250, 235, 212, 209, 181, 161, 139, 116, 94, 61, -948]}, "positions_Å": {"the saddle": "N51 4.64 11.04 8.10; N55 7.77 10.66 8.11; N56 7.74 14.11 8.06; Ta67 4.75 10.75 10.30; Ta71 7.67 10.97 10.31; Ta72 7.68 13.87 10.26; N82 6.28 9.23 10.49; N83 6.04 12.43 10.53; N84 6.20 15.51 10.61; N86 9.30 9.28 10.33; N87 9.34 12.40 10.33; N88 9.28 15.51 10.34; N94 3.11 9.27 10.34; N95 3.09 12.38 10.34; Si97 5.93 11.22 13.72; C98 7.52 11.10 12.80; H99 8.38 11.13 13.48; H100 7.52 10.06 12.43; C101 5.27 12.95 14.03; H102 6.03 13.55 14.54; H103 4.40 12.92 14.68; H104 4.97 13.47 13.11; C105 6.04 10.43 15.42; H106 5.07 10.35 15.92; H107 6.67 11.07 16.05; H108 6.50 9.44 15.39; C109 4.86 8.89 13.03; N110 4.69 10.33 12.74; C111 3.34 10.72 13.20; H112 5.89 8.57 12.87; H113 4.18 8.30 12.40; H114 4.57 8.66 14.06; H115 3.17 11.76 12.98; H116 3.22 10.54 14.27; H117 2.60 10.11 12.67; O160 7.72 13.67 12.37; H161 7.60 12.49 12.43; H162 6.92 14.07 12.73", "the surface after the step": "N51 4.62 11.04 8.12; N55 7.78 10.69 8.13; N56 7.74 14.11 8.12; Ta67 4.73 10.83 10.21; Ta71 7.65 10.92 10.22; Ta72 7.66 13.84 10.43; N82 6.24 9.29 10.59; N83 6.10 12.34 10.73; N84 6.20 15.53 10.47; N86 9.28 9.30 10.34; N87 9.32 12.39 10.33; N88 9.29 15.51 10.34; N94 3.13 9.30 10.35; N95 3.11 12.38 10.35; O160 7.68 13.88 12.40; H162 7.00 13.36 12.84"}, "notes_on_the_results": {"doubts": ["The single point of the surface before the step, whose energy is the one used, lies 0.05 eV below the run that made its structure, so the two are probably in different electronic states.", "The single point of the path's start has a force of 0.18 eV/Å, where the run that made its structure had 0.02. That run had no spin, and the single point has moments.", "The single point of the saddle has a force of 0.17 eV/Å, where the run that made its structure had 0.03. That run had no spin, and the single point has moments.", "The single point of the path's end has a force of 0.18 eV/Å, where the run that made its structure had 0.01. That run had no spin, and the single point has moments.", "The single point of the adsorbed complex, whose energy is the one used, lies 0.05 eV below the run that made its structure, so the two are probably in different electronic states.", "The single point of the surface after the step, whose energy is the one used, lies 0.05 eV below the run that made its structure, so the two are probably in different electronic states."]}}], "rates": {"about": "Rates are by transition-state theory, from each named method's energies on r²SCAN+rVV10's structures, with a value for each temperature. The spread is the range of the methods' logarithms. rev-vdW-DF2 and optB88-vdW are close kin, so their agreement shows little. Gases are ideal, with their translation, rigid rotation, symmetry number and spin. Calculated vibrations are r²SCAN+rVV10's harmonic ones, of the whole molecule and of the surface's light atoms that it engages. A small imaginary one counts as real, and any under 50 cm⁻¹ is raised to that. Every site is taken to cover 0.2 nm², to match the calculated one, to ignore its neighbours and to trap each molecule that strikes it while it's empty. Desorption follows from that by detailed balance. “At once” marks a constant over kT/h, about 10¹³ s⁻¹, where this theory fails and no spread is given. A reaction's rate is how fast an unreacted site is converted for good, if that were its only reaction. A layer's group that leaves as a molecule counts as lost only once it's in the gas. The rate includes the wait for a molecule, so it can't exceed the collisions, and methods that all reach that limit may still differ on the barrier. Tunnelling, other conformers and a weakly bound molecule's free gliding are left out, so the spread isn't the whole error. These are single steps on an ideal face, and not rates of growth.", "celsius": [150, 250, 350, 450], "gas_pressure_Pa": 10, "log10_collisions_with_a_site_per_second": [4.8, 4.7, 4.7, 4.7], "the_whole_molecule": {"vibrations": "calculated", "entropy_of_adsorption_J_per_mol_K_at_250_C_and_1_bar": -145, "desorption": {"log10_prefactor_per_second_at_250_C": 16.1, "arrhenius_activation_energy_eV_at_250_C": {"r²SCAN+rVV10": 0.9, "rev-vdW-DF2": 0.73, "optB88-vdW": 0.78}, "log10_rate_constant_per_second": {"r²SCAN+rVV10": [5.3, 7.4, 8.8, 9.8], "rev-vdW-DF2": [7.4, 9.1, 10.2, 11.0], "optB88-vdW": [6.8, 8.6, 9.8, 10.6], "spread": [2.1, 1.7, 1.4, 1.2]}}, "log10_share_of_sites_taken_if_it_did_not_react": {"r²SCAN+rVV10": [-0.6, -2.7, -4.1, -5.1], "rev-vdW-DF2": [-2.6, -4.3, -5.5, -6.3], "optB88-vdW": [-2.0, -3.8, -5.1, -5.9], "spread": [2.0, 1.6, 1.4, 1.2]}}, "reactions": [{"equation": "C₅H₁₄NSi* + H₂O → SiMe₃(NMe₂) + OH*", "vibrations": "calculated", "over_its_transition_state_from_the_bound_molecule": {"log10_prefactor_per_second_at_250_C": 11.7, "arrhenius_activation_energy_eV_at_250_C": {"r²SCAN+rVV10": 0.35, "rev-vdW-DF2": 0.33, "optB88-vdW": 0.38}, "log10_rate_constant_per_second": {"r²SCAN+rVV10": [7.5, 8.3, 8.9, 9.3], "rev-vdW-DF2": [7.8, 8.6, 9.1, 9.5], "optB88-vdW": [7.2, 8.0, 8.6, 9.1], "spread": [0.6, 0.6, 0.5, 0.4]}}, "log10_reverse_rate_constant_per_second": {"r²SCAN+rVV10": [5.4, 6.7, 7.6, 8.2], "rev-vdW-DF2": [5.6, 6.9, 7.7, 8.3], "optB88-vdW": [4.7, 6.1, 7.1, 7.8], "spread": [0.9, 0.8, 0.6, 0.5]}, "desorption_of_its_by_product": {"log10_prefactor_per_second_at_250_C": 21.0, "arrhenius_activation_energy_eV_at_250_C": {"r²SCAN+rVV10": 1.05, "optB88-vdW": 0.88}, "log10_rate_constant_per_second": {"r²SCAN+rVV10": [8.5, 10.9, 12.5, "at once"], "rev-vdW-DF2": [12.7, "at once", "at once", "at once"], "optB88-vdW": [10.5, 12.5, "at once", "at once"], "spread": [4.2, null, null, null]}}, "log10_chance_that_a_colliding_molecule_reacts_before_it_leaves": {"r²SCAN+rVV10": [0.0, 0.0, -0.2, -0.6], "rev-vdW-DF2": [-0.1, -0.6, -1.1, -1.5], "optB88-vdW": [-0.1, -0.6, -1.2, -1.6], "spread": [0.1, 0.6, 1.0, 1.0]}, "log10_rate_per_site_per_second": {"r²SCAN+rVV10": [4.8, 4.7, 4.4, 4.1], "rev-vdW-DF2": [4.7, 4.1, 3.6, 3.1], "optB88-vdW": [4.6, 4.1, 3.5, 3.1], "spread": [0.2, 0.6, 0.9, 1.0]}}]}, "notes_on_the_results": {"doubts": ["The layer is crowded, in that its weakest molecule gains 0.5 eV less than a lone one in r²SCAN+rVV10. Any one molecule's loss can relieve that, so a fast loss may only thin the layer.", "The single point of the surface alone, whose energy is the one used, lies 0.05 eV below the run that made its structure, so the two are probably in different electronic states.", "The single point of the bound molecule, whose energy is the one used, lies 0.05 eV below the run that made its structure, so the two are probably in different electronic states."]}, "run_times": ["r²SCAN+rVV10 relaxation, with the learned potential PET-MAD choosing the steps, 4 runs (140 to 162 atoms): 1,310 to 2,679 s each on 16 vCPUs (Intel Xeon).", "r²SCAN+rVV10 single point, with a search for lower electronic states, 7 runs (140 to 162 atoms): 3,908 to 11,915 s each on 32 vCPUs (AMD EPYC, Intel Xeon).", "r²SCAN+rVV10 relaxation of a molecule in the DFT code, with the learned potential PET-MAD choosing the steps, 2 runs (3 to 22 atoms): 14 to 57 s each on 8 vCPUs (AMD EPYC).", "r²SCAN+rVV10 single point of a molecule in the DFT code, with a search for lower electronic states, 2 runs (3 to 22 atoms): 15 to 41 s each on 8 vCPUs (AMD EPYC).", "search for the step's paths with the learned potential PET-MAD and D3(BJ) (162 atoms): 4,935 s on 32 vCPUs (AMD EPYC).", "r²SCAN+rVV10 search for saddles and their ends in the DFT code, with the learned potential PET-MAD choosing the steps (162 atoms): 22,355 s on 16 vCPUs (Intel Xeon).", "anneals by molecular dynamics, and relaxations with a learned potential, and not DFT (140 atoms): 60 s on one shared H100.", "rev-vdW-DF2 single point of a molecule in the DFT code, with a search for lower electronic states, 2 runs (3 to 22 atoms): 9 to 41 s each on 8 vCPUs (AMD EPYC, Intel Xeon).", "optB88-vdW single point of a molecule in the DFT code, with a search for lower electronic states, 2 runs (3 to 22 atoms): 16 to 41 s each on 8 vCPUs (AMD EPYC, Intel Xeon).", "RPBE single point of a molecule in the DFT code, with a search for lower electronic states, 2 runs (3 to 22 atoms): 6 to 25 s each on 8 vCPUs (AMD EPYC, Intel Xeon).", "rev-vdW-DF2 single point, with a search for lower electronic states (159 atoms): 1,436 s on 32 vCPUs (Intel Xeon).", "optB88-vdW single point, with a search for lower electronic states (159 atoms): 568 s on 32 vCPUs (AMD EPYC).", "RPBE single point, with a search for lower electronic states (159 atoms): 4,929 s on 32 vCPUs (Intel Xeon).", "rev-vdW-DF2 single points on 4 structures in the DFT code, with a search for lower electronic states (162 atoms): 2,495 s on 32 vCPUs (AMD EPYC).", "optB88-vdW single points on 4 structures in the DFT code, with a search for lower electronic states (162 atoms): 3,029 s on 32 vCPUs (Intel Xeon).", "RPBE single points on 4 structures in the DFT code, with a search for lower electronic states (162 atoms): 6,883 s on 32 vCPUs (AMD EPYC).", "r²SCAN+rVV10 force constants by finite differences in the DFT code, 11 runs (140 to 162 atoms): 779 to 27,639 s each on 16 vCPUs (AMD EPYC, Intel Xeon).", "r²SCAN+rVV10 force constants by finite differences in the DFT code, 2 runs (3 to 22 atoms): 57 to 1,831 s each on 8 vCPUs (AMD EPYC, Intel Xeon)."]}